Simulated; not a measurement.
{"formula": "ErAuSn", "space_group": "F-43m", "property": "Mössbauer parameters", "of": {"nucleus": "119Sn"}, "method": {"name": "r²SCAN", "program": "our DFT code", "known_error": "In our tests its isomer shifts missed 27 measured ones by 0.12 mm/s on average, and its splittings were typically a quarter off, and too large for tin(II)."}, "notes": ["The parameters are for atoms at rest. Velocities are for the γ ray of 23.87 keV.", "The isomer shift is against CaSnO₃ or SnO₂, from the density at the nucleus by a straight line that is fitted to the measured shifts of 27 sites. How well it ranks similar crystals hasn't been tested. Any hyperfine field from the 4f moments of Er is left out.", "The values leave out spin–orbit coupling.", "The remaining notes are on the crystal's structure and ground state.", "Er is calculated as trivalent, with its 4f electrons held in the core, so their moment and levels are left out. Its PAW file is pslibrary's, regenerated with an added f projector that was set by agreement with VASP.", "In an intermetallic compound, boride, carbide or silicide of a transition metal, the gap in r²SCAN can be too wide as well as too narrow.", "With spin–orbit coupling a gap in r²SCAN is usually too narrow, so it needn't be nearer the real one than the gap without.", "The ground state's values with spin–orbit coupling are our DFT code's without it, plus the changes that VASP finds in r²SCAN, since our DFT code can't add it with our PAW files that hold 4f electrons in the core."], "values": {"sites": {"Sn": {"isomer_shift_mm_per_s": 1.7, "quadrupole_splitting_mm_per_s": 0}}}, "structure": {"cell": {"a": 6.639}, "sites": [["Er", "4a", 0, 0, 0], ["Au", "4c", 0.25, 0.25, 0.25], ["Sn", "4b", 0.5, 0.5, 0.5]], "relaxed_in": "r²SCAN", "starting_structure": "a measured one from the Crystallography Open Database"}, "ground_state": {"method": "r²SCAN", "program": "our DFT code", "energy_above_hull_meV_per_atom": 0, "magnetic_order_without_4f_moments": "none"}, "notes_on_the_results": {"notes": ["By Löwdin's projections, Sn's valence shell holds 1.44 s and 3.23 p electrons. These counts move charge from anions to cations, so they compare only between sites with like neighbours, and to about 0.03 electron. In a few test crystals an s electron was worth about +3.6 mm/s of shift, and a p electron −0.4."]}, "run_times": {"this_property": ["Our DFT code, r²SCAN single point with electric field gradients (3 atoms, 8×8×8 k-mesh): 3 s on 4 vCPUs (AMD EPYC).", "Our DFT code, r²SCAN single point (3 atoms, 8×8×8 k-mesh): 4 s on 4 vCPUs (AMD EPYC).", "Together these used 28 vCPU-seconds."]}}